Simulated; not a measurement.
{"property": "how strain changes a hop's barrier", "host": "zircon-type ZrSiO4", "formula": "ZrSiO4", "defect": "an interstitial Sn", "symbol": "Sn_i", "method": "Plane-wave PAW DFT, in a supercell of 180 sites with one k-point away from Γ, Gaussian smearing of 0.01 eV and no symmetry, at 0 K and without vibrations, dispersion or spin–orbit coupling. The starts are the lowest form and the highest saddle of the lowest path for long-range travel that a search with elastic bands had found in r²SCAN, without strain and with an older build. r²SCAN relaxed the atoms to 0.005 eV/Å without strain, and to 0.01 at each strain of the series. The saddle, to twice those forces, came from a minimum-mode search that tested its curvature and order once but not its ends, and was mostly followed by relaxations across that mode and our own Newton steps along it. HSE06 and PBEsol each moved the atoms again, without strain. Each method has its own lattice and elastic constants, and its cutoff's middle is 570 eV in r²SCAN, 510 eV in HSE06 and 510 eV in PBEsol. Each relaxed cell was searched for lower electronic states. A strained one starts from the unstrained structure and magnetic order, so another form may come lower under strain. Dipoles come from the stress less the perfect supercell's, averaged over the defect's own symmetry.", "known_error": "This kind missed its check against measurements. The main methods missed five measured migration volumes, all small, by 93% of their mean size on average. Only one was in a host with a gap, germanium, where r²SCAN has the right sign but over twice the size. No saddle's anisotropy was checked. A migration volume can depend on the supercell's size, mostly in oxides and Ge. In r²SCAN a larger supercell changed 13 of 77 migration volumes by over 10% and 0.5 Å³, with a median of 19% among those. Ten of them were among the 32 in oxides, and two among the five in Ge.", "definitions": "Strain and stress are positive in tension. The conventional cell's a lies along x and its b in the plane of x and y, and tensors are listed as xx, yy, zz, yz, xz and xy. The elastic dipole is minus the formation energy's slope in the strain, with the atoms' chemical potentials fixed. The relaxation volume is that energy's slope in the pressure, where 1 Å³ is 6.24 meV/GPa. It's the crystal's change of volume at a fixed number of sites. An atom's listed neighbours are only its nearest, and may leave out bonds that are over about a tenth longer. The barrier is the saddle's energy over the lowest form's, which needn't lie beside it, and leaves out the defect's formation. The migration dipole is the saddle's less the mean over the lowest form's orientations, and a positive migration volume means that pressure raises the barrier. Under biaxial strain the crystal is a film on the named plane with a free face, and under uniaxial stress a bar along the named direction with free sides, both by linear elasticity. Slopes are for the printed orientation under each equivalent plane or direction. The series takes at each sign the one that lowers the energy most, as if the defect could turn, and does so for the form and the saddle separately, so it gives the easiest copy of this hop, which needn't be enough for long-range travel. The barrier's slopes hold only while a strain splits the lowest form's orientations by less than kT.", "notes": ["In its lowest form the added Sn has taken a site of Zr, and the atom between the sites is the Zr that it ousted.", "Another form lay within 0.15 eV of the lowest, and could fall below it under strain.", "This charge needn't be the stable one at a given Fermi level.", "Without strain, one such path runs only along one line, or any equivalent one, and the search found none as low that spreads further.", "At a biaxial strain of -2% in r²SCAN, the saddle may have changed its form, as an atom moved 0.57 Å."], "host_crystal": {"space_group": "I4_1/amd", "a_b_c_Å": {"r²SCAN": [6.623, 6.623, 5.988], "HSE06": [6.616, 6.616, 5.966], "PBEsol": [6.616, 6.616, 5.976]}, "volume_per_atom_Å3": {"r²SCAN": 10.94, "HSE06": 10.88, "PBEsol": 10.9}, "bulk_modulus_GPa": {"r²SCAN": 223, "HSE06": 223, "PBEsol": 217}, "elastic_constants_in_r²SCAN_GPa": {"C11": 417, "C12": 66, "C13": 154, "C33": 480, "C44": 110, "C66": 49}, "band_gap_eV": {"r²SCAN": 5.24, "HSE06": 6.49, "PBEsol": 4.7}, "gap_under_pressure_meV_per_GPa": {"r²SCAN": 27.6, "HSE06": 27.5, "PBEsol": 25.8}}, "lowest_form": {"charge": 0, "net_spin_μB": 0, "structure_in_r²SCAN": {"point_group_within_0.1_Å": "2", "in_words": "One Sn has 2 O at 2.00 to 2.01 Å, 2 O at 2.25 to 2.26 Å and 1 Zr at 2.68 Å, and lies 0.56 Å from a site of Zr, which in the perfect crystal has 8 neighbours at a mean 2.21 Å. One Zr lies between the sites, with 4 O at 2.09 to 2.23 Å, 2 O at 2.39 to 2.40 Å, 1 Sn at 2.68 Å, 1 Si at 2.80 Å, 2 Zr at 2.86 Å and 2 Si at 3.01 to 3.03 Å. The host's other largest moves are O by 0.45 Å and O by 0.43 Å.", "nearest_atoms_Å": ["Zr -0.95 -0.94 -0.01", "Sn 0.95 0.94 0.01", "O 2.89 0.63 -0.38", "O 0.64 2.89 0.39", "O 0.89 -1.79 0.51", "O -1.78 0.91 -0.51", "O -2.84 -1.61 0.97", "O -1.60 -2.85 -0.97", "O 1.86 0.65 2.05", "O 0.66 1.86 -2.04", "O 0.33 -0.74 -2.02", "O -0.73 0.32 2.02", "Si -2.92 -2.93 0.00", "Zr -2.81 0.64 1.48", "Zr 0.64 -2.82 -1.48", "Si -2.98 0.66 -1.56", "Si 0.65 -2.98 1.57"]}, "Bader_charges_and_volumes_in_r²SCAN": "Sn +1.63 e and 13.7 Å³; Zr +1.92 e and 11.5 Å³; the perfect host's O -1.52 e and 13.3 Å³; the perfect host's Si +3.32 e and 2.8 Å³; the perfect host's Zr +2.77 e and 9.6 Å³", "elastic_dipole_eV": {"r²SCAN": [41.1, 41.1, 29.5, -6.3, 6.3, 1.0], "HSE06": [41.1, 41.1, 30.3, -6.5, 6.5, 1.1], "PBEsol": [38.8, 38.8, 27.3, -5.8, 5.8, 0.5]}, "relaxation_volume_Å3": {"r²SCAN": 27.7, "HSE06": 28.0, "PBEsol": 26.9}}, "saddle": {"charge": 0, "net_spin_μB": 0, "structure_in_r²SCAN": {"point_group_within_0.1_Å": "2", "in_words": "One Sn lies between the sites, with 2 O at 2.29 to 2.30 Å, 4 O at 2.46 to 2.48 Å and 2 Zr at 2.67 Å. One O has 1 Si at 1.61 Å and 1 Zr at 2.21 Å, and lies 0.70 Å from a site of O, which in the perfect crystal has 3 neighbours at a mean 2.01 Å. The host's other largest moves are O by 0.69 Å, O by 0.38 Å, O by 0.35 Å and Zr by 0.30 Å.", "nearest_atoms_Å": ["O -1.15 0.43 -0.14", "Sn 1.15 -0.43 0.14", "Si -0.73 1.56 0.92", "Zr -0.62 1.40 -2.06", "O 1.57 -2.31 -1.09", "O 0.69 -2.29 1.42", "O 3.42 0.45 0.49", "O 1.65 1.33 -1.50", "O 0.64 1.32 1.83", "Zr -0.72 -2.15 -0.65", "Zr 3.00 -2.15 0.99"]}, "Bader_charges_and_volumes_in_r²SCAN": "Sn +0.94 e and 16.0 Å³; O -1.54 e and 12.3 Å³", "elastic_dipole_eV": {"r²SCAN": [37.6, 38.3, 21.9, 0.0, 0.7, 0.0], "HSE06": [37.0, 40.6, 22.5, 0.0, 1.5, 0.0], "PBEsol": [37.3, 24.3, 17.6, -1.1, -3.9, -1.5]}, "relaxation_volume_Å3": {"r²SCAN": 24.8, "HSE06": 25.5, "PBEsol": 20.7}}, "hop": {"largest_moves_between_its_ends": "Sn by (0.3, 0.0, -1.3) Å", "barrier_eV": {"r²SCAN": 0.39, "HSE06": 0.38, "PBEsol": 0.22}, "migration_dipole_eV": {"r²SCAN": [0.0, 0.0], "HSE06": [0.0, 0.0]}, "migration_volume_Å3": {"r²SCAN": -2.9, "HSE06": -2.5, "PBEsol": -6.2}, "slopes_of_the_barrier": {"meV_per_%_of_biaxial_strain": {"(0 0 1)": {"r²SCAN": 14, "HSE06": -2, "PBEsol": 98}}, "meV_per_%_of_strain_under_uniaxial_stress": {"[1 0 0]": {"r²SCAN": 10, "HSE06": 18, "PBEsol": -22}, "[0 1 0]": {"r²SCAN": 3, "HSE06": -20, "PBEsol": 115}}}, "classical_rates_with_an_assumed_prefactor_of_1e13_per_s": {"at_400_°C": {"log10_of_hops_per_s": {"r²SCAN": 10.1, "HSE06": 10.1, "PBEsol": 11.4}, "factor_at_1_GPa_of_pressure": {"r²SCAN": 1.4, "HSE06": 1.3, "PBEsol": 1.9}, "range_of_the_methods_in_decades": 1.3}}}, "agreement_of_the_methods": "Each of the defect's volumes and slopes has 3 methods. Of the 6 that aren't close to zero, they differ on the sign of 3 (the biaxial slope for the barrier on (0 0 1), the uniaxial slope for the barrier on [1 0 0] and the uniaxial slope for the barrier on [0 1 0]), and their range is a median 81% of the largest size. With r²SCAN in a supercell of 360 sites with its own shape and k-point, the migration volume is -3.2 Å³ against -2.9, which differs by 3% of the host's volume per atom. Its dipole's components change by up to 1.5 eV and its principal values by 1.3, of at most 7.7. The barrier there is 0.42 eV against 0.39, a change of 8%.", "series_in_r²SCAN": {"hydrostatic_pressure": {"volume_change_%": [-1.5, 0.0, 1.5], "pressure_GPa": [3.48, 0.0, -3.21], "lowest_form": {"change_in_formation_energy_meV": [582, 0, -576], "mean_distance_from_Sn_to_its_2_nearest_O_Å": [1.994, 2.006, 2.017]}, "saddle": {"change_in_formation_energy_meV": [509, 0, -523], "mean_distance_from_Sn_to_its_6_nearest_O_Å": [2.4, 2.408, 2.42]}, "barrier_eV": [0.318, 0.391, 0.444]}, "biaxial_strain_on_(0 0 1)": {"strain_%": [-2.0, -1.0, 0.0, 1.0, 2.0], "stress_GPa": [-8.51, -4.05, 0.0, 3.64, 6.89], "volume_change_per_unit_strain": 1.36, "lowest_form": {"change_in_formation_energy_meV": [1310, 645, 0, -619, -1220], "mean_distance_from_Sn_to_its_2_nearest_O_Å": [1.975, 1.99, 2.006, 2.022, 2.035]}, "saddle": {"change_in_formation_energy_meV": [1123, 604, 0, -626, -1261], "mean_distance_from_Sn_to_its_6_nearest_O_Å": [2.41, 2.4, 2.408, 2.422, 2.439]}, "barrier_eV": [0.203, 0.35, 0.391, 0.383, 0.349]}, "uniaxial_stress_along_[1 0 0]_unless_another_is_named": {"strain_%": [-1.0, 0.0, 1.0], "stress_GPa": [-3.81, 0.0, 3.53], "volume_change_per_unit_strain": 0.65, "lowest_form": {"change_in_formation_energy_meV": [293, 0, -304], "mean_distance_from_Sn_to_its_2_nearest_O_Å": [2.0, 2.006, 2.013]}, "saddle": {"direction": ["[1 0 0]", null, "[0 1 0]"], "change_in_formation_energy_meV": [279, 0, -333], "mean_distance_from_Sn_to_its_6_nearest_O_Å": [2.403, 2.408, 2.417]}, "barrier_eV": [0.377, 0.391, 0.362]}}, "run_times": ["r²SCAN relaxation and search for lower states of the perfect supercell, in the DFT code (180 atoms): 416 s on 8 vCPUs (AMD EPYC).", "r²SCAN relaxation and search for lower states, in the DFT code (181 atoms): 1,499 s on 8 vCPUs (AMD EPYC 9755).", "r²SCAN relaxations and searches for lower states under strain of the perfect supercell, in the DFT code, 4 runs (180 atoms): 612 to 976 s each on 8 vCPUs (AMD EPYC).", "r²SCAN relaxations and searches for lower states under strain, in the DFT code (181 atoms): 9,482 s on 8 vCPUs (AMD EPYC 9755).", "r²SCAN saddle search and search for lower states, in the DFT code (181 atoms): 2,200 s on 8 vCPUs (AMD EPYC 9755).", "r²SCAN saddle searches and searches for lower states under strain, in the DFT code (181 atoms): 9,088 s on 8 vCPUs (AMD EPYC 9755).", "HSE06 relaxation and search for lower states of the perfect supercell, in the DFT code (180 atoms): 40 s on one H100.", "HSE06 relaxation and search for lower states, in the DFT code (181 atoms): 150 s on one H100.", "HSE06 saddle search and search for lower states, in the DFT code (181 atoms): 66 s on one H100.", "PBEsol relaxation and search for lower states of the perfect supercell, in the DFT code (180 atoms): 130 s on 8 vCPUs (AMD EPYC).", "PBEsol relaxation and search for lower states, in the DFT code (181 atoms): 376 s on 8 vCPUs (AMD EPYC 9755).", "PBEsol saddle search and search for lower states, in the DFT code (181 atoms): 1,078 s on 8 vCPUs (AMD EPYC 9755).", "r²SCAN relaxation and search for lower states of the perfect supercell, in the DFT code (360 atoms): 366 s on 32 vCPUs (AMD EPYC).", "r²SCAN relaxation and search for lower states, in the DFT code (361 atoms): 1,947 s on 32 vCPUs (Intel Xeon 6975P-C).", "r²SCAN saddle search and search for lower states, in the DFT code (361 atoms): 2,229 s on 32 vCPUs (Intel Xeon 6975P-C)."]}